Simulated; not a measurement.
{"formula": "SrSn2Se4", "space_group": "Pnma", "property": "refractive index and optical absorption", "method": {"name": "r²SCAN+rVV10 by independent particles, moved to HSE06's gap, without excitons, local fields, phonons or spin–orbit coupling", "program": "dft", "known_error": "In our tests on 54 crystals with direct gaps over 1.2 eV, it missed the refractive index measured below the gap by 3% on average, while Abbe numbers were about a quarter too high, and absorption near the edge was often only half the measured."}, "notes": ["The onsets share the error of HSE06's gap. In our tests on 150 semiconductors to which it gave 1 to 4 eV, HSE06 missed the measured gap by 0.3 eV on average, and was up to about 1 eV too narrow in ionic ones.", "Coordinates of k are in the reciprocal axes of the conventional cell."], "caution": "The crystal's structure or ground state is in some doubt; see the notes after the results.", "structure": {"cell": {"a": 14.968, "b": 8.788, "c": 6.957}, "sites": [["Sr", "4c", 0.229, 0.25, 0.4789], ["Sn", "4a", 0, 0, 0], ["Sn", "4c", 0.4119, 0.25, 0.9038], ["Se", "4c", 0.0673, 0.25, 0.7459], ["Se", "4c", 0.4131, 0.25, 0.265], ["Se", "8d", 0.1662, 0.5261, 0.2429]], "relaxed_in": "r²SCAN+rVV10", "starting_structure": "a calculated one from the Alexandria database"}, "values": {"refractive_index_at_long_wavelengths": 2.66, "electronic_permittivity": 7.07, "refractive_index_at_589_nm": 3.08, "refractive_index_at_589_nm_by_polarisation": {"along a": 2.99, "along b": 2.91, "along c": 3.32}, "birefringence_at_long_wavelengths": 0.13, "birefringence_at_589_nm": 0.408, "abbe_number": null, "onset_of_direct_absorption_at_1_per_μm_eV": 1.74, "onset_above_band_gap_eV": 0.33, "onset_of_direct_absorption_at_10_per_μm_eV": 2.03, "direct_absorption_at_589_nm_per_μm": 12, "efficiency_of_an_ideal_solar_cell_0.5_μm_thick_by_direct_absorption_percent": 21.9}, "ground_state": {"method": "r²SCAN+rVV10", "program": "dft", "energy_above_hull_meV_per_atom": 66, "magnetic_order": "none"}, "notes_on_the_results": {"notes": ["Every transition is moved up by 0.44 eV, which makes the least direct gap 1.63 eV, as in HSE06. The band gap in HSE06 is 1.41 eV, and without phonons nothing is absorbed between the two.", "The transition across r²SCAN+rVV10's least direct gap, at a point near k = (0.18, 0, 0.23), is weak: its Kane energy 2|p|²/m is 0.04 eV, as a mean over polarisations (0.00 along a, 0.11 along b and 0.00 along c). The first transition at that point whose mean Kane energy is 1 eV or more lies 1.45 eV higher.", "Some polarisation reaches 1 per μm at 1.64 eV, and at 1.87 eV all of them do, a spread of 0.23 eV. By axis, it is first reached at 1.79 eV along a, 1.64 eV along b and 1.87 eV along c.", "Up to 9 eV, the mean ε₂, smoothed by 0.1 eV, has peaks of 3.7 at 2.2 eV, 9.6 at 4.1 eV and 9.9 at 5.2 eV.", "Light of 589 nm lies above the direct gap, so the index there is the real part of a complex one, which we haven't tested and which can change fast with the wavelength. The mean index doesn't rise from 656 nm to 486, where it is 3.17 and 2.72, so it has no Abbe number.", "Sunlight (AM1.5G) offers 32.3 mA/cm² above the band gap of 1.41 eV, of which a film 500 nm thick on a mirror, with no reflection at its front, absorbs 21.5 by direct transitions. With only the radiative loss of a perfect absorber with that gap, a film's efficiency would be 21.9%.", "The remaining notes are on the crystal's structure and ground state.", "Another structure of this formula, in space group Fdd2, lies 19 meV per atom below the crystal.", "At its size, the gap in r²SCAN+rVV10 is typically 20 to 40% too narrow, by our tests, and can be under half the real one."]}, "run_times": {"this_property": ["HSE06 single point with band energies (28 atoms, 8 k-points, bands at 6 k-points): 60 s on 32 vCPUs (Intel Xeon).", "r²SCAN+rVV10 single point with independent-particle optics (28 atoms, 24 k-points, 12-point k-mesh for the optics, 381 bands, k·p interpolation between the k-points): 85 s on 16 vCPUs (Intel Xeon).", "r²SCAN+rVV10 single point with independent-particle optics (28 atoms, 24 k-points, 1 k-point for the optics, 66 empty bands): 44 s on 16 vCPUs (Intel Xeon).", "Together these used 66 vCPU-minutes."]}}